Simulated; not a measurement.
{"formula": "LaYFe2Ge4", "space_group": "Pm", "property": "orbital make-up of the electronic states", "method": {"name": "r²SCAN, with Löwdin's projections of the states", "program": "our DFT code", "known_error": "In our tests on 61 crystals, our DFT code and VASP agreed within 0.05 eV on a centre and 1 point on a share nine times in ten, but another choice of orbitals often changes a share by 10 to 60% of itself, and typically moves a centre by 0.1 eV, or by 0.3 for an early metal's d and 0.7 for a metal's p."}, "notes": ["Our DFT code projects the states on free atoms' orbitals, made orthogonal by Löwdin's method, and our own script averages over energy, so counts and shares are approximate.", "A shell's centre is the mean energy of the middle 80% of its filled states, over all its element's atoms, and its marks are the means around their 10% and 90% points. Its count includes its share of the bonds, so a formally empty shell has one too.", "Energies are from the Fermi level, and states are counted down to −12 eV, or −17 for La 5d, Y 4d, Ge 4s and Ge 4p. A shell may have gaps between its marks, so its centre is a mean and needn't be a level. Weight in a distant band can pull a mark far out, and the centre too.", "Densities of states are of both spins, and are converged to about 5%, except beside narrow peaks and in dips. Those at the Fermi level are averaged over about 0.1 eV, so beside a steep edge they take in its tail.", "The rest of the states lies in shells that aren't named, such as most elements' outer s, or in no orbital, as between the atoms. Most metals' empty p shells aren't projected on, so their neighbours' counts and shares take in part of that weight.", "The d shells of La and Y are wide enough to take in part of the neighbours' states, so their weight in the filled states and at the Fermi level can be too high.", "The f shell of La is empty in the free atom, so its count is mixed in from other states, and its weight in the filled states and at the Fermi level depends much on the projection.", "The remaining notes are on the crystal's structure and ground state.", "r²SCAN puts the magnetic metals Cr, Fe and Co too low in energy beside many of their compounds, so one that has been made can seem unstable, most of all where that element is among its competing phases.", "A non-collinear magnetic order, of which none was calculated, may be lower.", "r²SCAN can give a metal moments that are too large, or that the real one lacks, and can choose the wrong order."], "caution": "The crystal's structure or ground state is in some doubt; see the notes after the results.", "structure": {"cell": {"a": 4.418, "b": 4.274, "c": 8.391, "beta": 104.33}, "sites": [["La", "1a", 0, 0, 0], ["Y", "1b", 0.238, 0.5, 0.4232], ["Fe", "1a", 0.7364, 0, 0.5864], ["Fe", "1b", 0.4836, 0.5, 0.8255], ["Ge", "1a", 0.3089, 0, 0.7028], ["Ge", "1a", 0.6671, 0, 0.3044], ["Ge", "1b", 0.5662, 0.5, 0.1185], ["Ge", "1b", 0.9098, 0.5, 0.7026]], "relaxed_in": "r²SCAN", "starting_structure": "a calculated one from the Open Quantum Materials Database"}, "values": {"filled_shells": {"La 5d": {"electrons_per_atom": 2.3, "centre_eV": -2.68, "lower_mark_eV": -8.5, "upper_mark_eV": -0.5}, "La 4f": {"electrons_per_atom": 0.2, "centre_eV": -1.75, "lower_mark_eV": -5.6, "upper_mark_eV": -0.2}, "Y 4d": {"electrons_per_atom": 2.1, "centre_eV": -2.58, "lower_mark_eV": -8.3, "upper_mark_eV": -0.5}, "Fe 3d": {"electrons_per_atom": 6.9, "centre_eV": -2.25, "lower_mark_eV": -4.1, "upper_mark_eV": -0.6}, "Ge 4s": {"electrons_per_atom": 1.4, "centre_eV": -9.01, "lower_mark_eV": -10.9, "upper_mark_eV": -4.7}, "Ge 4p": {"electrons_per_atom": 2.9, "centre_eV": -3.24, "lower_mark_eV": -6.9, "upper_mark_eV": -1.1}}, "states_at_the_fermi_level_per_eV_per_atom": 0.39, "mean_states_per_eV_per_atom_in_ranges_from_the_fermi_level": {"−1.5 to 0 eV": 0.67, "−0.3 to 0 eV": 0.42, "0 to 0.3 eV": 0.45, "0 to 1.5 eV": 0.54}, "shares_at_the_fermi_level_percent": {"Fe 3d": 41, "Ge 4p": 21, "La 5d": 13, "Y 4d": 12, "Ge 4s": 4, "La 4f": 3, "the rest": 6}, "states_at_the_fermi_level_per_eV_per_atom_of_its_element": {"La 5d": 0.39, "La 4f": 0.08, "Y 4d": 0.39, "Fe 3d": 0.64, "Ge 4s": 0.034, "Ge 4p": 0.17}}, "ground_state": {"method": "r²SCAN", "program": "our DFT code", "energy_above_hull_meV_per_atom": 74, "magnetic_order": "antiferromagnetic"}, "notes_on_the_results": {"notes": ["Within 1.5 eV of the Fermi level the density of states, per eV and atom and averaged over about 0.1 eV, is highest (0.85) at −0.75 eV. Within 1.5 eV of the Fermi level it is lowest (0.39) at the Fermi level.", "The remaining notes are on the crystal's structure and ground state.", "In its magnetic order, a distortion strains the crystal by up to 0.3% and shifts atoms by up to 0.06 Å, which is averaged out in the structure that is given."]}, "run_times": {"this_property": ["Our DFT code, r²SCAN single point with density of states (16 atoms, 160 k-points, 960-point k-mesh for the density of states, spin-polarised): 5.0 min on 16 vCPUs (AMD EPYC)."]}}